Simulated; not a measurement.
{"formula": "LaMnGa6", "space_group": "P4/mmm", "property": "relaxed structure and formation energy", "method": {"name": "r²SCAN", "program": "dft", "known_error": "On magnetic metals in our tests, it missed measured formation enthalpies by 0.08 eV per atom and volumes by 2% on average. Its competing phases and elements may have used any of our builds. Put on one zero, their energies agreed within 0.13 meV per atom in nine of ten, but about one magnetic run in fifty ended in another state."}, "notes": ["A learned potential took the relaxation's first steps, and DFT finished it. No distortion of lower symmetry was looked for, except any that an order of spins or orbitals brings, so the crystal may be unstable against one.", "The hull is built from a list of measured and predicted phases of these elements, in the same method. Most of those were relaxed by a learned potential and then loosely by DFT, which in a few left the potential's cell as it was.", "In our tests the cohesive energies of 22 transition metals missed by 0.4 eV per atom on average, and a compound carries its elements' errors in proportion.", "The states at the Fermi level are averaged over about 0.1 eV.", "A label such as Ga1 counts that element's sites, in the structure's order.", "Our list of phases has no other structure of this formula, so none was compared.", "r²SCAN can give a metal moments that are too large, or that the real one lacks, and can choose the wrong order."], "structure": {"cell": {"a": 4.281, "c": 8.277}, "sites": [["La", "1a", 0, 0, 0], ["Mn", "1b", 0, 0, 0.5], ["Ga", "2h", 0.5, 0.5, 0.1474], ["Ga", "4i", 0, 0.5, 0.3267]], "relaxed_in": "r²SCAN", "before_relaxation": {"source": "a calculated one from the Alexandria database", "space_group": "P4/mmm", "cell": {"a": 4.276, "c": 8.422}, "sites": [["La", "1a", 0, 0, 0], ["Mn", "1b", 0, 0, 0.5], ["Ga", "2h", 0.5, 0.5, 0.1456], ["Ga", "4i", 0, 0.5, 0.329]]}}, "values": {"formation_energy_eV_per_atom": -0.387, "energy_above_hull_meV_per_atom": 31, "cohesive_energy_eV_per_atom": 3.41, "band_gap_eV": 0.0, "states_at_fermi_level_per_eV_per_atom": 0.31, "unenhanced_sommerfeld_coefficient_mJ_per_K2_per_mol_of_atoms": 0.73, "density_g_per_cm3": 6.7, "volume_Å3_per_atom": 18.96, "magnetic_order": "ferromagnetic", "kind_of_order_is_decided_in_this_method": true, "net_moment_μB_per_formula_unit": 3.06, "dimensions_of_bonding": 3, "is_polar": false, "nearest_neighbours_Å": {"Ga–Ga": 2.44, "Mn–Ga": 2.58, "La–Ga": 3.26}, "neighbours": {"La": "16 Ga (8 at 3.26 and 8 at 3.45 Å)", "Mn": "8 Ga at 2.58 Å [cube]", "Ga1": "5 Ga (1 at 2.44 and 4 at 2.60 Å) and 4 La at 3.26 Å", "Ga2": "2 Mn at 2.58 Å, 7 Ga (2 at 2.60, 1 at 2.87 and 4 at 3.03 Å) and 2 La at 3.45 Å"}, "lowest_mixture_of_other_formulas": [{"formula": "LaGa3", "space_group": "C2/m", "share_of_atoms": 0.5, "formation_energy_eV_per_atom": -0.682, "structure_is_by_analogy": true}, {"formula": "MnGa4", "space_group": "Im-3m", "share_of_atoms": 0.417, "formation_energy_eV_per_atom": -0.14, "structure_is_from": "the Materials Project"}, {"formula": "MnGa", "space_group": "P4/mmm", "share_of_atoms": 0.083, "formation_energy_eV_per_atom": -0.236, "structure_is_from": "the Materials Project"}], "energy_above_that_mixture_meV_per_atom": 31}, "notes_on_the_results": {"notes": ["The formation energy is relative to double hcp La, antiferromagnetic δ-Mn (lower in r²SCAN than its usual form) and α-Ga."]}, "run_times": {"relaxation_and_ground_state": ["The learned potential PET-OMat, first guess at the structure, which DFT may not use (8 atoms): 10 s on 4 vCPUs (AMD EPYC).", "r²SCAN single point, 8 runs (spin-polarised): from 8 s (8 atoms, 64 k-points) to 24 s (8 atoms, 576 k-points) on 4 vCPUs (AMD EPYC), summing to 2.1 min.", "r²SCAN single point, 6 runs (spin-polarised): from 10 s (16 atoms, 192 k-points, light settings) to 45 s (32 atoms, 144 k-points) on 16 vCPUs (AMD EPYC), summing to 1.8 min.", "r²SCAN relaxation, 4 runs (spin-polarised): from 14 s (8 atoms, 294 k-points, 6 steps) to 41 s (32 atoms, 72 k-points, 5 steps) on 16 vCPUs (AMD EPYC), summing to 87 s.", "r²SCAN single point with band energies (8 atoms, 576 k-points, bands at 158 k-points, spin-polarised): 16 s on 16 vCPUs (AMD EPYC).", "Together these used 66 vCPU-minutes."]}}